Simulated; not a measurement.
{"formula": "SiP2Se6", "space_group": "R3", "property": "electronic permittivity and Born charges", "method": {"name": "HSE06 perturbation theory, with the ions held, on the structure from r²SCAN+rVV10", "program": "dft", "known_error": "In our tests of HSE06 on 19 crystals without moments, the electronic permittivity was typically 2% from the measured one, and at worst 35% too low."}, "notes": ["The indices and the reflectance, at normal incidence, hold well below the gap and above the vibrations, and the polarisability is by Clausius and Mossotti's relation. A single permittivity is a mean over directions, and the single index and the reflectance follow from the mean electronic permittivity. The principal indices are listed lowest first, and the birefringence is their spread.", "Tensors have x along a and y in the plane of a and b, and a Born tensor is that of the atom at its site's listed position, with a row for each direction of the field. An element's sites are numbered in the structure's order.", "The structure's stability wasn't tested in HSE06.", "The remaining notes are on the crystal's structure and ground state.", "The gap in r²SCAN+rVV10 is typically 20 to 30% too narrow, by our tests."], "caution": "Some of these results are doubtful; see the notes after them.", "structure": {"cell": {"a": 6.192, "c": 19.781}, "sites": [["Si", "3a", 0, 0, 0], ["P", "3a", 0, 0, 0.2768], ["P", "3a", 0, 0, 0.3874], ["Se", "9b", 0.0062, 0.3055, 0.0821], ["Se", "9b", 0.0055, 0.703, 0.9169]], "relaxed_in": "r²SCAN+rVV10", "starting_structure": "a calculated one from the Alexandria database"}, "values": {"electronic_permittivity": 7.7, "refractive_index": 2.77, "principal_refractive_indices": [2.274, 2.993, 2.993], "birefringence": 0.719, "reflectance_below_the_gap": 0.221, "electronic_polarisability_Å3_per_formula_unit": 36.1, "electronic_permittivity_tensor": [[8.96, 0, 0], [0, 8.96, 0], [0, 0, 5.17]], "born_charges_e": [{"site": "Si", "mean": 3.59, "tensor": [[4.06, -0.02, 0], [0.02, 4.06, 0], [0, 0, 2.64]]}, {"site": "P1", "mean": 1.58, "tensor": [[2.1, 1.09, 0], [-1.09, 2.1, 0], [0, 0, 0.54]]}, {"site": "P2", "mean": 1.58, "tensor": [[2.15, -1.08, 0], [1.08, 2.15, 0], [0, 0, 0.46]]}, {"site": "Se1", "mean": -1.13, "tensor": [[-1.28, 0.27, 0.17], [0.21, -1.52, -0.38], [0.09, -0.31, -0.6]]}, {"site": "Se2", "mean": -1.12, "tensor": [[-1.14, 0.13, 0.23], [0.19, -1.6, -0.38], [0.16, -0.26, -0.61]]}]}, "ground_state": {"method": "r²SCAN+rVV10", "program": "dft", "energy_above_hull_meV_per_atom": 12, "magnetic_order": "none"}, "notes_on_the_results": {"notes": ["Where the gap without exact exchange is narrow or closed, as it is here, HSE06's electronic permittivity can be far off."]}, "run_times": {"this_property": ["HSE06 single point (9 atoms, 50 k-points): 21 s on 16 vCPUs (Intel Xeon).", "HSE06 DFPT permittivity and Born charges with their ground state (9 atoms, 50 k-points, further k-points of its own for the field's response): 9.0 min on 32 vCPUs (Intel Xeon).", "Together these used 4.9 vCPU-hours."]}}